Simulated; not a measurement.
{"property": "core-level binding energies and their shifts (XPS)", "surface": "Ir(111), with a quarter layer of O in fcc hollows (2×2)", "species": "HBr (hydrogen bromide), adsorbed whole. Its Br is bonded to 1 Ir of the surface. It donates 1 hydrogen bond.", "structure_from": "r²SCAN+rVV10 in our DFT code relaxed it, after a search with a learned potential. It's the lowest structure found in which the adsorbate stays whole, but the search also met a lower product of a reaction. In that functional it lies at -0.76 eV from the clean slab and the free adsorbate.", "series": ["Core levels after adsorption of the hydrides of Ge, As, Se and Br on Ir(111), with a quarter layer of O in fcc hollows (2×2), changing the element", "Core levels after adsorption of the hydrogen halides on Ir(111), with a quarter layer of O in fcc hollows (2×2), changing the halogen", "Core levels after adsorption of HBr on metals with adsorbed O, changing the metal, with its usual cover of O"], "slab": "The slab was cut from the bulk crystal, with 4 atomic layers. The lowest 2 are held at the bulk's places. Here its cell has 64 Ir, 4 O, Br and H in all, on 1.02 nm², which makes 0.98 of the added species per nm².", "definition": "A binding energy is the energy that takes one electron out of that atom's core shell, with the other electrons relaxed and the nuclei held, as in the main line of an X-ray photoelectron spectrum (XPS). It counts from the Fermi level. For a shift from a gas, the clean face's work function is added. A shift is this line less the other, so that a positive one is a higher binding energy. Its initial-state part is the change in the depth of the shell's Kohn–Sham level without a hole, and its final-state part is the rest, which is negative where the hole is better screened. Satellites, multiplets and vibrations are left out.", "method": "Plane-wave PAW DFT in VASP 6.6.1, in r²SCAN, RPBE and PBEsol, all on that one structure, with a cutoff of 450 eV, real-space projectors, Gaussian smearing of 0.15 eV, a shifted 3×3 mesh, and the Coulomb kernel cut off across the vacuum. The PAW files are Ir, O, Br_GW and H. Each energy is the difference of two self-consistent total energies, with and without the hole (ΔSCF). The hole is spherical and has no spin, and the rest of the core is frozen. The runs have no spin. The electron goes to the Fermi level. Our own classical correction, for a charge and its mirror image with the calculated dipole, takes out the repulsion of the hole's periodic images. Charges are Bader's, from critic2, and count the hole's own. They're only a rough guide to a shift, since a hole makes its atom's basin swell, and the border between two atoms of one element moves easily. So a species' gain of Bader electrons overstates what the hole draws from the slab, most of all where its atom is bonded to the surface. A bond here is a distance within about 0.4 Å of the sum of two covalent radii.", "scale": "The calculation gives only differences, so each functional is made to match one measured line of each element, which no shift depends on: Br 3d5/2 at 77.36 eV in HBr gas (as given by Beach, 1985); Ir 4f7/2 at 60.8 eV from the Fermi level in iridium (as given by the X-Ray Data Booklet).", "known_errors": "Our lab check was on faces of metals, clean and with atoms or small molecules. r²SCAN missed 19 measured shifts of the substrate's own top atoms by 0.07 eV on average, or 20% of their mean size (RPBE by 0.06 eV and PBEsol by 0.06 eV), and by 0.1 at most, and had the right sign in 15 of the 15 of 0.2 eV or more. It missed 34 binding energies by 0.20 eV on average, or 0.05% (RPBE by 0.26 eV and PBEsol by 0.27 eV), and by 0.7 at most. In a change of those from one species or surface to another it missed by 0.29 eV, or 23% of the changes' mean size. That met our own marks. On the molecules by which we chose the PAW files, r²SCAN's shifts differed on average from those of all-electron PySCF, whose whole core relaxes, by 0.08 eV for Br (3%; 4 molecules; 0.01 eV in the final-state part alone). No all-electron calculation has tested the frozen core of Ir. In tests on Al, Cu or Ru, a line moved by 0.02 eV on average and 0.07 at most with the holes twice as far apart, at the same coverage (6 holes, in PBEsol); by 0.01 eV on average and 0.02 at most with a finer k-mesh (6 holes, in PBEsol); by 0.04 eV on average and 0.14 at most with a cutoff of 600 eV and exact projectors (6 holes, in r²SCAN). At the top of a tall species the holes' distance moved one by 0.11 eV. No thicker slab of a metal was tested. No shift of a surface species from a free molecule was checked against measurements, and such a one also has the error of the face's vacuum level. The lines are for this coverage, and include the field of the species in the other cells. In three PBEsol tests outside metals, a quarter of the coverage moved a line by 0.14 to 0.37 eV, or 14 to 27% of the species' change to the vacuum level. A line also depends on its structure: bonds 0.02 Å shorter moved one molecule's Hf 4f by 0.22 eV.", "substrate": {"about": "Its own lines are of a hole in a supercell of 64 atoms of the bulk crystal, at the slab's calculated lattice. The scales' crystals have lattices of their own, so even a pure metal's line can differ a little from the one that sets its scale.", "binding_energy_eV": {"Ir 4f7/2": {"r²SCAN": 60.81, "RPBE": 60.81, "PBEsol": 60.81}}, "clean_face's_work_function_eV": {"r²SCAN": 5.71, "RPBE": 5.47, "PBEsol": 5.73}, "work_function_with_the_species_in_r²SCAN_eV": 5.2}, "lines": [{"line": "Br 3d5/2", "atom": "Br1", "which_is": "Br in HBr, bonded to H, and to Ir of the surface", "atoms_like_it_with_itself": 1, "bond_lengths_ang": {"H": [1.46], "surface Ir": [2.62]}, "hydrogen_bonds": ["donated to O, 1.93 Å from the H"], "height_over_the_clean_face's_outermost_heavy_atom_ang": 1.4, "binding_energy_eV": {"r²SCAN": 70.23, "RPBE": 70.29, "PBEsol": 70.2}, "shifts": [{"from": "free HBr's Br bonded to H", "eV": {"r²SCAN": -1.42, "RPBE": -1.6, "PBEsol": -1.43}, "initial-state_part_in_r²SCAN_eV": 1.92, "final-state_part_in_r²SCAN_eV": -3.34}], "in_r²SCAN": {"bader_charge_without_and_with_the_hole_e": [-0.07, 0.27], "species'_gain_of_bader_electrons_with_the_hole": 0.49, "correction_for_the_hole's_images_already_included_eV": -0.04}}, {"line": "Ir 4f7/2", "atom": "Ir2", "which_is": "surface Ir bonded to 9 Ir, and to Br of the species", "atoms_like_it_with_itself": 1, "bond_lengths_ang": {"Ir": "2.72 to 2.73", "species Br": [2.62]}, "height_over_the_clean_face's_outermost_heavy_atom_ang": -1.2, "binding_energy_eV": {"r²SCAN": 60.35, "RPBE": 60.35, "PBEsol": 60.37}, "shifts": [{"from": "the substrate's own line", "eV": {"r²SCAN": -0.46, "RPBE": -0.46, "PBEsol": -0.43}, "initial-state_part_in_r²SCAN_eV": -0.5, "final-state_part_in_r²SCAN_eV": 0.04}], "in_r²SCAN": {"bader_charge_without_and_with_the_hole_e": [0.0, -0.16], "correction_for_the_hole's_images_already_included_eV": 0.0}}], "agreement_of_the_functionals": {"shifts_whose_sign_they_agree_on": 2, "shifts_whose_sign_they_disagree_on": 0, "their_mean_span": "0.11 eV, or 11% of the shifts' mean size"}, "clean_face's_top_atoms'_binding_energies_in_r²SCAN_eV": ["Ir bonded to O and 9 Ir, 1.2 Å deep: 60.71", "Ir bonded to 9 Ir, 1.3 Å deep: 60.08", "Ir bonded to 12 Ir, 3.4 Å deep: 60.88"], "structure": {"about": "In Å, with z along the outward normal. The atoms with lines are numbered, and the rest of the species and the slab's nearest atoms follow.", "cell_ang": [[10.844, 0.0, 0.0], [-5.422, 9.391, 0.0], [0.0, 0.0, 20.0]], "atoms": ["Br1 0.00 0.00 0.00", "Ir2 0.01 0.19 -2.61", "H 0.00 -1.45 -0.08", "O 0.00 -2.90 -1.36", "Ir 1.35 0.97 -4.84", "Ir 0.01 -1.37 -4.85", "Ir -1.34 0.97 -4.84", "Ir -1.42 -2.13 -2.63", "Ir 1.42 -2.14 -2.63", "Ir 2.73 0.13 -2.62", "Ir 1.30 2.59 -2.61", "Ir -2.72 0.13 -2.62", "Ir -1.30 2.59 -2.61", "O 2.71 1.76 -1.40", "O -2.71 1.76 -1.41"]}, "run_times": ["the ground state of a slab in VASP, in PBEsol and then RPBE and then r²SCAN (70 atoms): 1,503 s on 16 vCPUs (AMD EPYC).", "a core hole of a slab in VASP, in PBEsol and then RPBE and then r²SCAN, 2 runs (70 atoms): 1,597 to 1,646 s each on 16 vCPUs (AMD EPYC)."]}